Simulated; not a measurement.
{"subject": "Segregation of Ga to the coincidence interface of Cu(111) with β-Si3N4(0001)", "series": ["Guests at the coincidence interface of Cu(111) with β-Si3N4(0001), in which the guest changes", "Ga at the interfaces of Cu (fcc), in which the other material or the faces that meet changes"], "method": "Plane-wave PAW r²SCAN, at a cutoff of 510 eV, with no spin–orbit coupling, zero-point energy or entropy. The periodic cell has 116 sites and one guest for every 0.50 nm² of the interface, 7.6 Å from its images. Its size is fixed, and its second interface, whose atoms are held, is 14.0 Å away across the Cu. The learned potential PET-MAD proposed forms at the interface from 20 starts. r²SCAN relaxed 6 of those forms, mostly the likeliest to be lowest. The perfect crystal, in a cell of 108 sites, was searched likewise. The starts had the guest both on sites and in holes, and an atom that it replaces goes to the perfect crystal. A guest beside a vacancy wasn't tried, and a large one may lie lower there. Nor was it tried on the sites of the Si3N4 or inside that, where it may lie lower. Relaxations ran to 0.015 eV/Å, looser than the program's default, on 6 k-points with a Gaussian smearing of 0.25 eV. Each energy is a single point on 42 k-points, at a smearing of 0.15 eV, with a search for lower electronic states, extrapolated to no smearing. In those the program solves a few k-points and interpolates to the rest, which isn't its default, and the search's trials take a coarser mesh. The other cells' meshes are about as dense. The other methods are such single points on r²SCAN's lowest structures, scaled to their own volume of Cu: PBEsol (480 eV, lengths × 0.9964) and RPBE (480 eV, lengths × 1.0269). Neighbours are an element's atoms up to 1.25 times as far as its nearest. A segregation energy is a form's energy less that of the guest's lowest form in the perfect crystal, so a negative one means that the interface binds it. Whether the guest would dissolve or precipitate isn't tested.", "known_errors": "In our tests on 6 cases at interfaces, twice the area moved the lowest segregation energy by 0.04 eV on average (8% of the mean size, and at most 0.11 eV), and the change in the work of separation by 0.07 eV on average (8% of the mean size, and at most 0.18 eV). Harder searches on other potentials found a form over 0.05 eV lower, in the bulk or at the interface, in none of 20 random cases, and on the faces in 4 of 20. None of those tests had a compound wire or SiO2. ", "lab_check": "Too few measurements could be compared to pass or fail our segregation energies at interfaces. Against the only one, a loosely measured enthalpy at Al's interface with Al₂O₃, r²SCAN bound the guest too weakly, by 57% of the measured size.", "clean_interface": {"method": "r²SCAN", "surface_cells_of_wire_and_partner": [9, 1], "angle_between_their_shortest_lattice_vectors_deg": 0.0, "wire_strain_percent": 0, "partner_principal_strains_percent": [-0.3, -0.3], "wire_thickness_A": 14.0, "partner_thickness_A": 11.8, "wire_atoms_in_a_full_layer": 9, "wire_atoms_added_at_the_interface": -3, "wires_outer_layers": [{"atoms": 6, "spacing_from_the_partners_first_layer_A": 1.36}], "pairs_across_the_interface": {"Cu-N": {"shortest_A": 2.0, "within_2.44_A": {"pairs_per_nm2": 12.0, "mean_A": 2.01}}, "Cu-Si": {"shortest_A": 2.43, "within_2.92_A": {"pairs_per_nm2": 12.0, "mean_A": 2.51}}}, "work_of_separation_J_m2": 2.74, "parted_face": "The faces keep the interface's own arrangement or number of atoms, so they aren't both perfect.", "work_of_adhesion_against_a_perfect_face_J_m2": 2.17, "work_of_parting_one_layer_within_the_wire_J_m2": 2.68, "found_by": "learned potentials' searches over translations and the number of the wire's atoms, with the lowest forms relaxed in r²SCAN. The orientation and termination were chosen, and the interface was kept sharp."}, "in_the_perfect_crystal": [{"form": "in place of Cu", "r²SCAN": {"site_without_the_guest": {"neighbours": "12 Cu at a mean 2.53 Å", "Voronoi_volume_A3": 11.4}, "guest_to_neighbours_A": {"Cu": [2.55, 2.55, 2.55, 2.55, 2.55, 2.55, 2.55, 2.55, 2.55, 2.55, 2.55, 2.55]}, "guest_Voronoi_volume_A3": 11.7, "largest_move_of_the_host_A": 0.02, "guest_Bader_charge_e": 0.27}}], "at_the_interface": [{"form": "in place of Cu, 2.8 Å from the plane (the roomiest site)", "such_places_per_nm2": 6.02, "r²SCAN": {"site_without_the_guest": {"neighbours": "10 Cu at a mean 2.51 Å", "Voronoi_volume_A3": 13.0}, "guest_to_neighbours_A": {"Cu": [2.5, 2.51, 2.51, 2.52, 2.53, 2.54, 2.55, 2.55, 2.56, 2.58]}, "guest_Voronoi_volume_A3": 13.3, "largest_move_of_the_host_A": 0.05, "guest_Bader_charge_e": 0.27, "segregation_energy_eV": -0.15}}, {"form": "in place of Cu, 0.7 Å from the plane", "such_places_per_nm2": 6.02, "r²SCAN": {"site_without_the_guest": {"neighbours": "1 N at a mean 2.00 Å, 7 Cu at a mean 2.52 Å and 2 Si at a mean 2.69 Å", "Voronoi_volume_A3": 12.2}, "guest_to_neighbours_A": {"N": [2.0], "Cu": [2.45, 2.47, 2.48, 2.55, 2.59, 2.59, 2.61], "Si": [2.5, 3.01]}, "guest_Voronoi_volume_A3": 12.4, "largest_move_of_the_host_A": 0.1, "guest_Bader_charge_e": 0.52, "segregation_energy_eV": -0.02}}, {"form": "in place of Cu, 2.7 Å from the plane", "such_places_per_nm2": 6.02, "r²SCAN": {"site_without_the_guest": {"neighbours": "11 Cu at a mean 2.53 Å", "Voronoi_volume_A3": 12.3}, "guest_to_neighbours_A": {"Cu": [2.41, 2.51, 2.52, 2.55, 2.57, 2.58, 2.58, 2.59, 2.59, 2.6, 2.61]}, "guest_Voronoi_volume_A3": 12.6, "largest_move_of_the_host_A": 0.06, "guest_Bader_charge_e": 0.27, "segregation_energy_eV": 0.0}}, {"form": "in place of Cu, 2.7 Å from the plane (the tightest site)", "such_places_per_nm2": 6.02, "r²SCAN": {"site_without_the_guest": {"neighbours": "12 Cu at a mean 2.53 Å", "Voronoi_volume_A3": 11.4}, "guest_to_neighbours_A": {"Cu": [2.51, 2.52, 2.53, 2.53, 2.54, 2.55, 2.56, 2.56, 2.56, 2.56, 2.57, 2.58]}, "guest_Voronoi_volume_A3": 11.7, "largest_move_of_the_host_A": 0.04, "guest_Bader_charge_e": 0.24, "segregation_energy_eV": 0.03}}, {"form": "in place of Cu, 0.7 Å from the plane", "such_places_per_nm2": 6.02, "r²SCAN": {"site_without_the_guest": {"neighbours": "1 N at a mean 2.01 Å, 7 Cu at a mean 2.57 Å and 3 Si at a mean 2.94 Å", "Voronoi_volume_A3": 12.8}, "guest_to_neighbours_A": {"N": [2.01], "Cu": [2.44, 2.47, 2.49, 2.56, 2.62, 2.68, 2.74], "Si": [2.73, 3.09, 3.2]}, "guest_Voronoi_volume_A3": 13.1, "largest_move_of_the_host_A": 0.11, "guest_Bader_charge_e": 0.62, "segregation_energy_eV": 0.1}}, {"form": "interstitial, 1.3 Å from the plane", "such_places_per_nm2": 2.01, "r²SCAN": {"nearest_site_of_the_clean_cell_A": 1.85, "guest_to_neighbours_A": {"N": [1.95], "Cu": [2.29, 2.29, 2.29, 2.79, 2.79, 2.79]}, "guest_Voronoi_volume_A3": 12.8, "largest_move_of_the_host_A": 0.27, "guest_Bader_charge_e": 0.62, "segregation_energy_eV": 1.04}}], "lowest_form": {"segregation_energy_eV": {"r²SCAN": -0.15, "PBEsol": -0.16, "RPBE": -0.17}, "agreement": "The methods agree on the sign. In r²SCAN, PBEsol and RPBE the interface binds the guest. They span 0.02 eV, or 12% of the largest."}, "cohesion": {"method": "The cell is parted between its two materials by 13 Å of vacuum, with a dipole correction, and relaxed. The change in the work of separation is the guest's energy on the faces less that in its lowest form at the interface (Rice and Wang's measure), so a positive one strengthens it and a negative one embrittles it. This is ideal brittle parting, with no plasticity, and it matters only as far as the guest gathers there. r²SCAN relaxed 5 of the potential's forms on the faces. Some places that would also draw an added Cu atom out of the perfect crystal aren't counted for an added guest. The two materials stay joined at the cell's second interface.", "lab_check": "This sort missed its lab check, of the sign of a guest's effect on adhesion. With the guest in the lowest form that counted on either face, r²SCAN (in some cases r²SCAN+rVV10) had the right sign in 12 of 13 cases where it lowers a measured adhesion, and in 6 of 11 where it raises one (3 of 11 before we found values on oxides' faces unsound, and stopped counting them). With the guest kept on the wire's face those were 9 of 13 and 9 of 11. Most of the measurements are loose, and a bare face can be far more reactive than a real one.", "doubts": ["Some of these results are doubtful; see the notes after them."], "with_the_guest_on_the_face_of_the_wire": {"form": "in place of Cu, in the outermost plane of the face of Cu", "r²SCAN": {"site_without_the_guest": {"neighbours": "7 Cu at a mean 2.49 Å"}, "guest_to_neighbours_A": {"Cu": [2.52, 2.53, 2.53, 2.54, 2.57, 2.58, 2.59]}, "largest_move_of_the_host_A": 0.04, "guest_Bader_charge_e": 0.16, "change_in_work_function_eV": 0.17, "segregation_energy_eV": -0.54}, "change_in_work_of_separation_eV_per_guest": {"r²SCAN": -0.39, "PBEsol": -0.38, "RPBE": -0.23}}, "with_the_guest_on_the_face_of_the_other_material": {"form": "added, 0.1 Å beyond the outermost plane of the face of Si3N4", "r²SCAN": {"guest_to_neighbours_A": {"N": [1.92, 1.98], "Si": [2.35, 2.58]}, "largest_move_of_the_host_A": 0.74, "guest_Bader_charge_e": 0.94, "change_in_work_function_eV": -1.01}}, "notes_on_the_results": {"doubts": ["Relaxed again without the guest, the host of the form on the Si3N4 ends in another form, 0.19 eV below the clean parted cell in r²SCAN. The guest's energies there count from that host. If it takes that form only once the guest has gone, they're too high by as much.", "In r²SCAN, on the faces, the final single point has forces of up to 0.29 eV/Å, so the form may lie somewhat lower.", "The clean Cu parts more easily within itself, so this isn't where the joint would break, and its own atoms may also gain by staying on the other face.", "So its faces are metastable, and the value of a guest that disturbs them is unsure by up to about 0.7 eV.", "The bare Si3N4 is rough and soft. "]}}, "structure": {"about": "The lowest form at the interface, relaxed in r²SCAN, in Å, from the guest outwards. The interface is normal to z.", "cell": [[7.585, 0.0, 0.0], [-3.792, 6.569, 0.0], [0.0, 0.0, 25.863]], "atoms": "Ga 0.00 0.00 0.00; Cu 1.22 -0.71 2.06; Cu -1.24 2.18 -0.04; Cu -2.51 0.00 -0.04; Cu 1.28 2.17 0.04; Cu -1.26 -2.20 0.04; Cu -1.26 0.73 -2.09; Cu 1.30 -2.19 0.01; Cu 1.30 0.73 -2.07; Cu 0.02 -1.48 -2.08; Cu 2.58 -0.03 0.02; Cu -0.05 -2.81 2.05; Cu -2.52 -1.48 -2.06; Cu 0.03 2.92 -2.08; N -1.23 0.71 3.29; Cu 2.55 -1.47 -2.09; Si -0.96 -1.02 3.42; Cu 2.72 1.44 2.05; N 1.48 0.72 3.45; Si 0.13 1.82 3.41; Cu -3.75 2.18 0.03; Cu -2.52 2.92 -2.06; Cu -1.24 -0.73 -4.13; Cu -3.78 0.73 -2.08; Cu 0.02 1.44 -4.13; Cu 3.79 -2.20 0.01; Cu 1.28 -0.74 -4.15; Cu 2.55 -3.03 2.05; Cu 3.92 -0.70 2.04; N -2.58 -1.64 3.45; Si -2.86 1.33 3.41; Cu -2.51 1.45 -4.13; Cu 0.02 -2.93 -4.13; Cu 2.55 1.46 -4.13; N -0.21 -1.50 4.92; N -2.59 3.05 3.45; Si 2.34 0.24 4.87; N 0.17 2.70 4.92; Si 1.18 -2.53 4.87; N 2.56 -1.48 4.78; Cu 2.55 -2.94 -4.14; Cu 3.82 -0.73 -4.14; Cu -5.04 2.91 -2.04; N -3.66 0.92 4.92; Cu 5.01 -3.06 2.05; Cu 0.01 -0.01 -6.23; N -1.23 0.71 6.32; Si -1.03 -1.01 6.36; N 1.55 0.72 6.35; Si 0.15 1.74 6.35; Cu -1.23 -2.20 -6.17; Cu 1.28 2.18 -6.17; Cu -1.23 2.15 -6.22; Cu 2.55 -0.01 -6.19; Cu 1.28 -2.21 -6.19; Cu -2.48 0.00 -6.22; Si 4.16 -2.15 4.87; N -2.62 -1.71 6.35; Si -2.82 1.39 6.35; Cu 5.08 -2.93 -4.12; N -2.63 3.12 6.35; Cu -3.76 2.17 -6.18; Cu 3.83 -2.20 -6.19; N -0.23 -1.50 7.81; Si 2.36 0.24 7.80; N 0.18 2.68 7.81; Si 1.17 -2.51 7.80; N 2.56 -1.48 7.79; Cu 1.26 0.74 -8.24; Cu 0.03 -1.47 -8.26; Cu -1.23 0.71 -8.53; N -3.64 0.94 7.81; Cu -2.45 -1.46 -8.24; Cu 2.56 -1.48 -8.22; Cu 0.02 2.89 -8.26; Cu -2.50 2.85 -8.24; Cu -3.75 0.71 -8.26; Si 4.14 -2.17 7.80; N -1.23 0.71 9.27; Si -1.03 -1.01 9.27; N 1.56 0.72 9.26; Si 0.15 1.74 9.27; N -2.61 -1.71 9.26; Si -2.82 1.39 9.27; Cu -5.02 2.90 -8.20; N -2.64 3.12 9.26; Cu 1.29 -0.63 -10.23; Cu 2.51 1.46 -10.22; Cu 0.04 -3.00 -10.22; Cu -1.16 -0.82 -10.59; Cu 0.06 1.53 -10.59; N -0.23 -1.49 10.72; Cu 2.46 -3.00 -10.23; Si 2.37 0.24 10.71; Cu 3.93 -0.81 -10.23; Cu -2.59 1.42 -10.59; N 0.17 2.68 10.72; Si 1.17 -2.51 10.71; N 2.56 -1.48 10.73; N -3.64 0.94 10.72; Si 4.14 -2.17 10.71; Cu 5.14 -2.91 -10.22; N 1.54 0.72 12.15; Si -1.02 -1.00 12.20; N -1.23 0.71 12.23; N -0.21 -1.49 -12.23; Si 0.15 1.75 12.20; Si 2.37 0.27 -12.27; N 0.17 2.69 -12.23; N -2.60 -1.70 12.15; Si 1.14 -2.53 -12.27; Si -2.82 1.38 12.20; N 2.56 -1.48 -12.27; N -3.65 0.93 -12.23; N -2.63 3.10 12.15; Si 4.18 -2.19 -12.27"}, "run_times": ["relaxations with the learned potential PET-MAD, which propose the guest's sites, 3 runs (108 to 116 atoms): 125 to 147 s each on 16 vCPUs (AMD EPYC).", "r²SCAN relaxation, 19 runs (108 to 117 atoms): 95 to 1,013 s each on 8 vCPUs (AMD EPYC, AMD EPYC 9755, Intel Xeon, Intel Xeon 6975P-C).", "r²SCAN single point, with a search for lower electronic states, in the DFT code, 3 runs (108 to 116 atoms): 29 to 62 s each on one H200.", "r²SCAN single point, with a search for lower electronic states, in the DFT code, 7 runs (108 to 117 atoms): 489 to 1,201 s each on 16 vCPUs (AMD EPYC, AMD EPYC 9755, Intel Xeon).", "PBEsol stresses of the perfect crystal, for its lattice, in the DFT code (1 atoms): 4 s on 16 vCPUs (AMD EPYC).", "PBEsol single point, with a search for lower electronic states, in the DFT code, 2 runs (108 to 116 atoms): 377 to 470 s each on 16 vCPUs (Intel Xeon).", "PBEsol single point, with a search for lower electronic states, in the DFT code, 2 runs (108 to 116 atoms): 22 to 25 s each on one H200.", "RPBE stresses of the perfect crystal, for its lattice, in the DFT code (1 atoms): 5 s on 16 vCPUs (AMD EPYC).", "RPBE single point, with a search for lower electronic states, in the DFT code, 2 runs (108 to 116 atoms): 397 to 606 s each on 16 vCPUs (Intel Xeon).", "RPBE single point, with a search for lower electronic states, in the DFT code, 5 runs (108 to 117 atoms): 27 to 30 s each on one H100.", "RPBE single point, with a search for lower electronic states, in the DFT code, 2 runs (116 atoms): 24 to 31 s each on one H200.", "r²SCAN single point, with a search for lower electronic states, in the DFT code, 4 runs (116 to 117 atoms): 41 to 67 s each on one H100.", "PBEsol single point, with a search for lower electronic states, in the DFT code, 5 runs (116 to 117 atoms): 28 to 34 s each on one H100."]}